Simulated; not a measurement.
{"formula": "VO2", "space_group": "P4_2/mnm", "property": "magnetic ordering temperature, exchange couplings and magnons", "method": {"name": "r²SCAN+U (U = 1 eV on V) fit to collinear orders' energies, with a classical Monte Carlo", "program": "The DFT code and UppASD 6.0.2", "known_error": "On oxides and fluorides with a U it was mostly too low, and came within a quarter of the measured ordering temperature for 7 of 9 in our first test but only 1 of 11 in a second, where it gave 0.1 to 2 times the measured one, and it was far too high for a ferromagnetic iodide."}, "notes": ["These values belong to the calculated collinear order, which may well not be the real one, and another order would have others.", "The couplings are from the energies of collinear orders, with the relaxed crystal held. 17 runs were made, in cells of up to 24 atoms. The k-meshes have 96 to 192 points. The order's distortion, which is averaged out of the structure, is left out of these runs too. It lowers the calculated order, so the model can understate that order's stability and its ordering temperature.", "The magnons are from linear spin-wave theory without anisotropy.", "The Curie–Weiss temperature is much rougher than an ordering temperature, and can have the wrong sign where couplings compete.", "A coupling's neighbours are the number of such pairs that an atom of its first site has, on average.", "With the same couplings, quantum spins S would have mean-field and Curie–Weiss temperatures (S + 1)/S times as large as these classical ones.", "With a U the couplings and magnons may still be too strong. Classical spins order too low, which can hide that in the temperature.", "The remaining notes are on the crystal's structure and ground state.", "A measured crystal that otherwise matches it is reported with a distortion to a lower symmetry, which the calculated one lacks.", "r²SCAN+U can choose the wrong magnetic order, or give one to a crystal that really has none.", "A U can give moments to a compound with one d electron that really has none, as it does the metal SrVO₃, and VO₂, whose ions really pair."], "caution": "The crystal's structure or ground state is in some doubt; see the notes after the results.", "structure": {"cell": {"a": 4.448, "c": 2.997}, "sites": [["V", "2a", 0, 0, 0], ["O", "4f", 0.2985, 0.2985, 0]], "relaxed_in": "r²SCAN+U (U = 1 eV on V)", "starting_structure": "a calculated one from the Alexandria database"}, "values": {"curie_temperature_K": 74, "mean_field_temperature_K": 100, "curie_weiss_temperature_K": 100, "model_keeps_the_order": true, "magnon_bandwidth_meV": 99, "spin_wave_stiffness_meV_Å2": 83, "exchange_stiffness_pJ_per_m": 1.1, "mean_spins_with_what_they_induce_μB": {"V": 1.0}, "chief_couplings": [{"pair": "V–V", "distance_Å": 3.0, "neighbours": 2, "J_meV": 1.58}, {"pair": "V–V", "distance_Å": 3.48, "neighbours": 8, "J_meV": 2.96}, {"pair": "V–V", "distance_Å": 4.45, "neighbours": 4, "J_meV": 0.18}, {"pair": "V–V", "distance_Å": 5.36, "neighbours": 8, "J_meV": 0.04}, {"pair": "V–V", "distance_Å": 5.49, "neighbours": 8, "J_meV": 0.13}, {"pair": "V–V", "distance_Å": 5.99, "neighbours": 2, "J_meV": -0.35}, {"pair": "V–V", "distance_Å": 6.29, "neighbours": 2, "J_meV": -1.04}, {"pair": "V–V", "distance_Å": 6.97, "neighbours": 4, "J_meV": -0.09}]}, "measured": ["Measurements find no magnetic order, down to 10 K, by magnetic susceptibility, on a polycrystal, for the crystal whose published structure has space group P2_1/c (Zhang et al., Scientific Reports, 2018).", "Measured: Curie-Weiss temperature -720 K (rutile, magnetic susceptibility).", "Measured: Curie-Weiss temperature -629 K (fit above the metal-insulator transition)."], "ground_state": {"method": "r²SCAN+U", "program": "dft", "energy_above_hull_meV_per_atom": 9, "magnetic_order": "ferromagnetic", "kind_of_order_is_decided_in_this_method": false}, "notes_on_the_results": {"notes": ["They are fitted to E = −Σ J e·e over pairs of unit vectors, so a positive J favours parallel spins. There are 9 couplings, out to 7.0 Å, which take in those of longer bonds. Of the couplings, 1 is too small to tell from none, and taken as none. The fit has no separate term for one bond within that reach, at 6.97 Å, so its coupling is either missing or taken in by others. The fit misses the energies by 0.02 meV per spin, where those energies span 25 meV per spin.", "All of one atom's couplings add up to: V +25.9 meV.", "In the model this order is stable against every small turn, so no spiral, canting or other order lies lower.", "The remaining notes are on the crystal's structure and ground state.", "The crystal's relaxation began in space group Imma with 12 atoms in the primitive cell, and ended within 0.03 Å of the higher symmetry of space group P4_2/mnm.", "The crystal lies 9 meV per atom above another structure of this formula, one from our own calculations in space group P2_1/c.", "The magnetic order is undecided, since the lowest states are too close to rank with confidence.", "The gap depends on the order: in r²SCAN+U and on the same k-points, another state, with opposed spins and no net moment, has a gap that is 0.41 eV wider.", "A distortion to a lower symmetry strains the crystal by up to 0.3% and shifts atoms by up to 0.08 Å, which is averaged out in the structure that is given."]}, "run_times": {"this_property": ["r²SCAN+U single point, 5 runs (spin-polarised): from 28 s (12 atoms, 192 k-points) to 68 s (24 atoms, 5×5×5 k-mesh) on 4 vCPUs (AMD EPYC), summing to 3.9 min.", "r²SCAN+U single point, 12 runs (24 atoms, spin-polarised): from 11 s to 39 s (both of those: 96 k-points) on 16 vCPUs (AMD EPYC), summing to 4.5 min.", "UppASD, classical Heisenberg Monte Carlo temperature scan with the model's ground state and spin waves (16 spins and 304 couplings per cell, supercells of some thousands of spins): 18 s on 16 vCPUs (Intel Xeon).", "Together these used 93 vCPU-minutes."]}}